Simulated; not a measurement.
{"material": "amorphous SiO₂/largely crystalline HfO₂ with an oxide layer of 50% In and 50% Li, at 3.6×10¹⁴ cations/cm²", "family": "thinner and thicker dipole layers between amorphous silica and largely crystalline hafnia", "design": {"dopant": "Li", "codopant": "In", "share": 50, "cations": 4}, "added_cations_1e14_per_cm2": {"In": 1.81, "Li": 1.81}, "method": "Learned potentials made this structure. NEP89 quenched the two films, and PET-MAD relaxed them, and then, with every mass set to 25 u, melted the middle of the stack at 5000 K, held it at 3200 K for 4.5 ps, cooled it to 1400 K in 9 ps and then to 100 K, and relaxed it. r²SCAN at 500 eV (PAW, Γ point, dipole correction) then relaxed it for up to 12 steps, towards 0.12 eV/Å. Atoms tagged 0 stayed where the potentials put them, and those tagged 2 moved as one body. The undoped stacks' and crystalline oxides' values were calculated beforehand in the DFT code, with the same PAW files. A threshold shift is the vacuum step of a blank, which is the same stack with a layer of HfO₂, less this stack's. The blank's layer has as many cations as this one. What HSE06 adds to the blank is taken from a blank with eight. No cell was tested for whether bonds still join the silica to the hafnia.", "check_against_measurements": "At this dose the method failed its check. With La, Al and Y, mean shifts from the blank were 0.165 V off, where predicting no shift gives 0.166, though the three came out in the measured order. From the stack with no layer, which wasn't the check's zero, they were 0.05 V off. The measured values were interpolated or scaled from other doses, and the other elements and quantities are unchecked at this one. No measured shift was compared for In. No measured shift was compared for Li.", "limits": "There is no silicon channel, gate metal or fixed charge, and the layer was put at the interface by hand. The potentials have no explicit long-range electrostatics. PET-MAD's energies favour large dipoles more than r²SCAN's do, so it probably exaggerates differences between layers. The slab's free faces can set its gap. The melt's height is fixed by an assumed volume for each oxide, which the added thickness mostly repeats.", "note": "This is one small glass. Its step scatters from glass to glass by 0.6 to 1.2 V, depending on the layer, so only the mean of many is a prediction. A state's shares are as the DFT code divides it among the atoms, and another division would give other shares.", "zero_of_the_shifts": "The blank only adds HfO₂ to HfO₂, which should shift nothing, yet its vacuum step lies 0.21 ± 0.05 V from that of the stack with no layer, for an unknown cause. So the zero of these shifts is unsure by about that much, and those from the blank were mostly more negative than the measured ones.", "threshold_shift_of_all_cells_V": {"mean": -0.477, "standard_error": 0.083, "cells": 128, "mean_from_the_stack_with_no_layer": -0.264}, "r2SCAN": {"vacuum_step_hafnia_less_silica_eV": -0.291, "slab_gap_eV": 3.23, "highest_filled_state_shares": {"O": 0.95, "Si": 0.0, "Hf": 0.05, "In": 0.0, "Li": 0.0}, "lowest_empty_state_shares": {"O": 0.54, "Si": 0.03, "Hf": 0.07, "In": 0.35, "Li": 0.01}, "threshold_shift_V": -1.08, "largest_force_left_eV_per_angstrom": 0.117, "dopants": {"In": {"effective_coordination_number": 3.79, "oxygen_bond_angstrom": 2.058, "share_of_its_oxygens_on_Si": 0.25, "share_of_its_oxygens_on_Hf": 0.75}, "Li": {"effective_coordination_number": 2.78, "oxygen_bond_angstrom": 1.948, "share_of_its_oxygens_on_Si": 0.43, "share_of_its_oxygens_on_Hf": 0.86}}, "Si_O_Si_bridges": 46, "oxygens_on_one_Si": 4, "O_O_bonds": 0}, "structure_from_the_learned_potentials": {"cell_angstrom": [10.5, 10.5, 27.0], "elements": "O O O O O O O O O Si O O Si Si O Si Si Si O O O O O O O Si O O O O O Si O O O O O O O O O O Si Si Si O Si O O O Si O O O Si Si O O Si Si Si O Si O Si Si O O Si O Si Si O Hf O O O O O O O Hf Hf O O O Hf Hf O Hf O O O Hf Hf O Hf O O O Hf O O O O O O Hf O O O O Hf O O Hf O Hf Hf O O O O Hf O Hf O O O O O Hf O Hf Hf O Hf Hf O Hf O Hf O O In Li O O O O Li In", "tags": "10010001001010111010110111011000110111100011001000000010111011111011000022212112122111212112221111111212121121222111112212211211122222122122212211111111", "positions_angstrom": [[1.335, 1.844, 11.929], [7.977, 2.748, 6.705], [0.426, 9.484, 7.287], [1.903, 4.177, 16.46], [2.584, 2.646, 5.578], [4.185, 0.449, 6.039], [9.515, 9.741, 5.101], [1.545, 5.806, 9.657], [2.039, 4.202, 7.604], [7.746, 1.691, 7.901], [10.401, 10.367, 12.398], [6.371, 1.012, 7.444], [3.286, 1.887, 8.824], [0.568, 9.525, 5.661], [4.977, 4.055, 10.526], [5.079, 4.308, 8.942], [1.479, 5.88, 11.261], [9.56, 9.828, 8.075], [6.26, 10.189, 10.119], [1.297, 8.131, 5.164], [8.453, 6.155, 10.013], [4.473, 2.92, 8.261], [8.597, 4.931, 5.464], [8.855, 8.308, 11.682], [7.447, 2.066, 9.454], [2.374, 2.969, 11.54], [0.085, 3.268, 6.076], [7.903, 6.126, 12.632], [5.318, 6.651, 11.839], [8.351, 9.051, 7.32], [9.152, 0.88, 7.905], [5.559, 10.349, 6.697], [3.768, 2.79, 12.392], [10.474, 6.275, 11.741], [2.138, 6.81, 7.339], [3.933, 0.579, 9.537], [9.812, 9.568, 9.674], [6.077, 1.847, 11.66], [1.817, 4.442, 11.886], [9.245, 4.48, 8.048], [2.243, 1.184, 7.73], [7.773, 6.522, 7.415], [8.93, 6.709, 11.462], [4.063, 7.707, 11.71], [9.147, 3.828, 6.539], [1.614, 5.299, 5.281], [5.251, 3.2, 11.857], [8.038, 7.598, 5.078], [1.598, 0.23, 5.328], [6.657, 4.666, 8.674], [1.607, 3.85, 6.086], [4.051, 5.562, 8.597], [10.165, 6.702, 6.444], [6.602, 9.758, 5.557], [6.994, 1.032, 10.634], [1.216, 6.734, 6.004], [9.368, 2.458, 12.85], [4.041, 8.703, 12.979], [4.86, 9.748, 9.461], [2.69, 1.112, 6.161], [6.264, 5.832, 12.88], [2.615, 6.932, 11.762], [9.388, 9.785, 11.251], [4.22, 8.524, 10.314], [0.122, 1.451, 12.935], [8.066, 5.465, 8.595], [2.543, 2.779, 9.943], [8.265, 0.417, 11.356], [8.619, 6.443, 6.042], [5.19, 9.317, 7.929], [2.451, 5.576, 8.352], [8.099, 9.102, 5.708], [5.598, 3.919, 20.105], [4.128, 7.42, 21.492], [2.833, 2.173, 21.867], [4.182, 5.612, 17.838], [5.275, 9.169, 21.918], [6.926, 5.683, 18.228], [9.613, 2.449, 17.691], [8.128, 3.921, 19.915], [7.568, 4.65, 15.983], [6.715, 5.669, 20.395], [1.464, 2.172, 20.392], [4.992, 3.766, 16.38], [9.541, 5.629, 17.971], [6.967, 8.957, 18.396], [1.465, 9.171, 20.39], [0.552, 5.679, 16.602], [0.026, 2.169, 21.919], [3.15, 0.439, 17.653], [6.148, 4.208, 12.752], [2.834, 9.174, 21.864], [2.832, 5.676, 21.866], [4.128, 0.419, 21.495], [8.335, 4.014, 17.775], [2.159, 9.823, 15.59], [3.38, 3.602, 17.728], [1.905, 7.23, 16.063], [5.948, 6.167, 14.389], [7.115, 7.521, 16.292], [5.854, 9.124, 16.796], [2.878, 7.421, 19.907], [4.254, 9.151, 18.073], [5.273, 5.669, 21.917], [1.742, 2.097, 18.286], [8.083, 5.672, 21.871], [7.111, 2.274, 18.101], [5.879, 1.852, 16.423], [0.348, 3.922, 20.105], [1.709, 9.131, 18.183], [0.349, 7.422, 20.104], [0.027, 9.171, 21.918], [9.379, 7.421, 21.497], [10.334, 0.42, 16.521], [0.787, 1.572, 14.398], [5.777, 5.678, 16.413], [7.283, 0.177, 16.535], [0.513, 9.037, 16.583], [4.127, 3.919, 21.495], [8.128, 0.421, 19.913], [9.822, 7.381, 16.083], [8.084, 2.173, 21.872], [8.13, 7.42, 19.913], [0.774, 2.36, 16.301], [1.594, 5.996, 18.295], [6.716, 2.171, 20.397], [9.49, 9.124, 18.023], [4.448, 1.896, 18.14], [4.56, 7.534, 16.157], [2.878, 0.422, 19.909], [5.6, 0.421, 20.105], [9.381, 0.42, 21.496], [0.35, 0.421, 20.101], [1.463, 5.673, 20.391], [3.159, 7.349, 17.845], [5.275, 2.17, 21.922], [6.716, 9.171, 20.395], [8.708, 0.568, 17.84], [5.602, 7.42, 20.104], [9.378, 3.92, 21.499], [8.084, 9.174, 21.87], [8.409, 7.418, 17.833], [2.876, 3.921, 19.911], [0.025, 5.671, 21.92], [8.401, 3.367, 14.392], [8.111, 6.814, 14.875], [6.829, 2.222, 14.799], [2.774, 1.862, 16.171], [10.071, 4.027, 15.615], [4.741, 0.181, 16.064], [2.616, 0.94, 14.604], [3.232, 8.317, 14.749]]}, "structure_after_r2SCAN": {"cell_angstrom": [10.5, 10.5, 27.0], "elements": "O O O O O O O O O Si O O Si Si O Si Si Si O O O O O O O Si O O O O O Si O O O O O O O O O O Si Si Si O Si O O O Si O O O Si Si O O Si Si Si O Si O Si Si O O Si O Si Si O Hf O O O O O O O Hf Hf O O O Hf Hf O Hf O O O Hf Hf O Hf O O O Hf O O O O O O Hf O O O O Hf O O Hf O Hf Hf O O O O Hf O Hf O O O O O Hf O Hf Hf O Hf Hf O Hf O Hf O O In Li O O O O Li In", "tags": "10010001001010111010110111011000110111100011001000000010111011111011000022212112122111212112221111111212121121222111112212211211122222122122212211111111", "positions_angstrom": [[1.494, 1.742, 12.04], [7.977, 2.748, 6.705], [0.426, 9.484, 7.287], [2.006, 3.808, 16.456], [2.584, 2.646, 5.578], [4.185, 0.449, 6.039], [9.515, 9.741, 5.101], [1.547, 5.772, 9.657], [2.039, 4.202, 7.604], [7.746, 1.691, 7.901], [10.451, 10.305, 12.331], [6.371, 1.012, 7.444], [3.296, 1.859, 8.844], [0.568, 9.525, 5.661], [4.982, 4.047, 10.514], [5.076, 4.304, 8.938], [1.511, 5.835, 11.262], [9.56, 9.828, 8.075], [6.31, 10.15, 10.078], [1.297, 8.131, 5.164], [8.482, 6.142, 10.01], [4.464, 2.908, 8.267], [8.597, 4.931, 5.464], [8.843, 8.294, 11.647], [7.453, 2.058, 9.455], [2.415, 2.938, 11.586], [0.085, 3.268, 6.076], [7.988, 6.096, 12.638], [5.419, 6.574, 11.837], [8.351, 9.051, 7.32], [9.152, 0.88, 7.905], [5.559, 10.349, 6.697], [3.818, 2.873, 12.423], [10.528, 6.312, 11.73], [2.138, 6.81, 7.339], [3.949, 0.541, 9.534], [9.807, 9.553, 9.658], [6.018, 1.775, 11.606], [1.753, 4.378, 11.89], [9.245, 4.48, 8.048], [2.243, 1.184, 7.73], [7.773, 6.522, 7.415], [8.97, 6.7, 11.457], [4.15, 7.616, 11.718], [9.147, 3.828, 6.539], [1.614, 5.299, 5.281], [5.294, 3.181, 11.83], [8.038, 7.598, 5.078], [1.598, 0.23, 5.328], [6.657, 4.666, 8.674], [1.607, 3.85, 6.086], [4.051, 5.562, 8.597], [10.165, 6.702, 6.444], [6.602, 9.758, 5.557], [7.005, 1.0, 10.621], [1.216, 6.734, 6.004], [9.538, 2.417, 12.857], [4.105, 8.567, 13.011], [4.885, 9.713, 9.474], [2.69, 1.112, 6.161], [6.366, 5.739, 12.873], [2.714, 6.809, 11.74], [9.386, 9.766, 11.233], [4.286, 8.476, 10.337], [0.226, 1.331, 12.965], [8.066, 5.465, 8.595], [2.558, 2.728, 9.982], [8.277, 0.414, 11.366], [8.619, 6.443, 6.042], [5.19, 9.317, 7.929], [2.451, 5.576, 8.352], [8.099, 9.102, 5.708], [5.775, 3.563, 20.108], [4.306, 7.063, 21.495], [3.01, 1.816, 21.87], [4.334, 5.268, 17.838], [5.452, 8.813, 21.921], [7.091, 5.318, 18.211], [9.772, 2.01, 17.858], [8.305, 3.564, 19.918], [7.68, 4.347, 15.942], [6.892, 5.313, 20.399], [1.641, 1.816, 20.395], [5.113, 3.43, 16.346], [9.7, 5.283, 18.019], [7.178, 8.676, 18.388], [1.642, 8.815, 20.393], [0.701, 5.325, 16.647], [0.203, 1.813, 21.922], [3.312, 0.085, 17.662], [6.311, 4.121, 12.653], [3.011, 8.818, 21.868], [3.009, 5.319, 21.869], [4.305, 0.063, 21.498], [8.539, 3.633, 17.742], [2.263, 9.474, 15.581], [3.525, 3.256, 17.705], [2.05, 6.874, 16.067], [6.013, 5.956, 14.39], [7.25, 7.188, 16.315], [6.013, 8.798, 16.813], [3.055, 7.065, 19.911], [4.438, 8.808, 18.108], [5.45, 5.312, 21.921], [1.912, 1.735, 18.299], [8.26, 5.316, 21.874], [7.255, 1.948, 18.043], [6.012, 1.511, 16.396], [0.525, 3.566, 20.109], [1.885, 8.778, 18.179], [0.526, 7.065, 20.108], [0.204, 8.815, 21.921], [9.556, 7.064, 21.501], [10.438, 0.039, 16.528], [0.812, 1.301, 14.454], [5.906, 5.343, 16.422], [7.419, -0.153, 16.493], [0.653, 8.672, 16.598], [4.304, 3.562, 21.499], [8.306, 0.065, 19.916], [9.952, 7.008, 16.087], [8.262, 1.817, 21.876], [8.307, 7.064, 19.916], [0.867, 1.976, 16.409], [1.761, 5.642, 18.298], [6.893, 1.815, 20.401], [9.673, 8.735, 18.049], [4.602, 1.562, 18.115], [4.691, 7.212, 16.19], [3.055, 0.065, 19.912], [5.777, 0.065, 20.108], [9.558, 0.063, 21.499], [0.527, 0.065, 20.104], [1.641, 5.316, 20.395], [3.317, 7.013, 17.86], [5.452, 1.814, 21.925], [6.893, 8.814, 20.398], [8.825, 0.156, 17.857], [5.779, 7.064, 20.107], [9.555, 3.564, 21.502], [8.261, 8.817, 21.873], [8.559, 7.044, 17.846], [3.053, 3.565, 19.914], [0.203, 5.315, 21.923], [8.454, 3.073, 14.426], [8.275, 6.572, 14.899], [6.898, 1.879, 14.719], [2.879, 1.493, 16.177], [10.063, 3.607, 15.885], [4.87, -0.17, 16.073], [2.633, 0.583, 14.619], [3.387, 7.983, 14.776]]}, "run_times": ["melt and quench of 2 cells with the learned potential PET-MAD, 64 runs (152 atoms): 3,425 to 6,943 s each on 4 vCPUs (AMD EPYC, Intel Xeon).", "r²SCAN relaxation, 128 runs (152 atoms): 103 to 882 s each on 16 vCPUs (AMD EPYC, Intel Xeon).", "HSE06 single point, 4 runs (152 atoms): 341 to 690 s each on 16 vCPUs (AMD EPYC, Intel Xeon)."]}